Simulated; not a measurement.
{"formula": "Ca2InGa", "space_group": "Fm-3m", "property": "Bader charges", "method": {"name": "r²SCAN, with Bader's analysis of the density", "program": "our DFT code", "known_error": "In our tests on over 100 crystals, our DFT code's and VASP's mean charges of an element differed by 0.01 e in the median, and by about 0.3 e at most, in perchlorates, where our DFT code's match a calculation with all the electrons."}, "notes": ["A Bader charge is not an oxidation state: in a salt it's usually smaller, and in an alloy it also counts how the atoms share the space.", "Our own script averages the atoms' charges, and gives any maximum of the density on a bond between two like atoms of a non-metal or metalloid to those atoms.", "Electrons between the atoms, as in an electride, count as an atom's unless the density has a maximum there."], "values": {"mean_charges_e": {"Ca": 1.3, "In": -1.34, "Ga": -1.27}, "mean_basin_volumes_Å3": {"Ca": 15.2, "In": 39.7, "Ga": 35.4}}, "structure": {"cell": {"a": 7.502}, "sites": [["Ca", "8c", 0.25, 0.25, 0.25], ["In", "4a", 0, 0, 0], ["Ga", "4b", 0.5, 0.5, 0.5]], "relaxed_in": "r²SCAN", "starting_structure": "a calculated one from the Alexandria database"}, "ground_state": {"method": "r²SCAN", "program": "our DFT code", "energy_above_hull_meV_per_atom": 50, "magnetic_order": "none"}, "run_times": {"this_property": ["Our DFT code, r²SCAN single point with Bader charges (4 atoms, 2,000 k-points): 10 s on 4 vCPUs (Intel Xeon)."]}}